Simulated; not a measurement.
{"fragment": "CHOH", "formula": "CH2O", "covered_by": "I*, 6 in the cell, or 5.4 a nm²", "face": "Mo(321)", "about": "Part of a network of reactions for the thermal atomic layer deposition of Mo on itself. The slab was cut from the crystal at rev-vdW-DF2's lattice (a = 3.149 Å), and is 8.2 Å thick, with its lowest 45% of atoms held. It has narrow (110) terraces, between close-packed steps. In rev-vdW-DF2's tests of this slab with Cl, CO and an adatom, a finer k-mesh than the energies' moved an energy of adsorption by up to 0.02 eV (0.9%), a wider cell (where the site was the same) by 0.010 eV (0.5%), and more held layers by 0.007 eV (0.4%), where the percentages are of those energies' mean size.", "method": "Plane-wave PAW DFT in our DFT code. rev-vdW-DF2 made the structures and vibrations, from starts that learned potentials proposed, and r²SCAN+rVV10, optB88-vdW and RPBE are single points on those structures. optB88-vdW is close kin to rev-vdW-DF2, so their agreement shows little. RPBE has no dispersion, so it binds large fragments too weakly, to the slab and to each other. A star marks what is adsorbed. Energies are electronic, with no zero-point energy unless they say so. PET-MAD ran with D3 dispersion. The slab is Mo66, with its lowest 30 atoms held, in a cell of 1.11 nm² by 25 Å, with a dipole correction. Its k-mesh is 2×2 shifted for structures and 3×3 for energies, which are extrapolated from a Gaussian smearing of 0.2 eV. Each energy had a search for lower electronic states. rev-vdW-DF2's also tested for a magnet, and the other methods have spin only where it found one. In a bond or a structure the slab's atoms are marked (s) and the layer's (l), and z is from the slab's highest atom under the layer alone. Atoms count as bonded within 1.22 times the sum of their covalent radii plus 0.1 Å, and hollows of different stacking aren't told apart. Wavenumbers are with the slab held still, so by the reduced mass the stretch of a bond to one of its atoms is too low, by up to about half where that atom is much the lighter. The layer is held still too, so the stretch of a heavy atom's bond to one of its light atoms can be several times too low. The layer's copies are spectators, and whatever the equation names is added to them. Every structure has that same count, which stay whole on the slab but are arranged anew, and its energy is taken against the layer alone, as its own search arranged it, which needn't be the lowest way. What is added can squeeze the spectators into the rest of a small cell, which can cost more than on a wide face at this coverage. Only a metal atom that is added, bare or in a complex, may bond to spectators, and not if one of its ligands is their like. Any other bond to one counts as another species, and so as another step. Whether such a layer would form, or last at a process's temperature, isn't tested here.", "the_layer_alone_in_rev-vdW-DF2": {"copies_by_their_bonds": {"I to 3 Mo": 3, "I to 2 Mo": 3}}, "known_errors": ["Against 9 binding energies of H, O and small molecules on Ru, Rh and Ir, derived from measurements, the mean absolute error was 0.33 eV (29% of the mean size) in rev-vdW-DF2, 0.49 (43%) in r²SCAN+rVV10, 0.33 (29%) in optB88-vdW and 0.29 (25%) in RPBE. In rev-vdW-DF2, all of them were too strong. RPBE's error is mostly that of NH₃ and two alkanes, which it binds too weakly or not at all. In rev-vdW-DF2, 7 differences between them of over 0.2 eV (0.61 on average) were 25% off, and 100% had the right sign. So rev-vdW-DF2 missed our pass mark (0.2 eV and 25%, with differences under 50% off and 85% right in sign). Trends between faces are barely tested. No measured case had a halogen, a precursor or a large ligand, or was on Mo or a compound.", "That check is of clean faces. Among spectators only two values were checked, water's binding among O on Ru and CO's barrier to burning among O on Rh (with 0.44 of a layer, against the measured 0.5), and the mean absolute error was 0.18 eV (20% of the mean size) in rev-vdW-DF2, 0.33 (37%) in r²SCAN+rVV10, 0.18 (21%) in optB88-vdW and 0.27 (30%) in RPBE. These are too few for a pass.", "A lower arrangement may exist. A fragment that is no step's reactant has seldom had such a start.", "Of 161 random states and tops on covered faces, a search twice as long from another seed found one lower by over 0.1 eV for 29 (18%), by 1.12 eV at most, and only a higher one for 25. It found one for 1 of the 2 that had none.", "In 14 random cases with no spin in the narrower cells, VASP's r²SCAN+rVV10 gave the saddles' heights over their two ends within 0.008 eV of this program's on average (1.0% of their mean size), and 0.04 eV at worst."], "search": "The learned potential PET-MAD relaxed 68 starts, and then 32 changes to the lowest. Some were set aside, as it broke up (1 start). Another learned potential relaxed the lowest again. DFT relaxed 5 of the proposed structures.", "reaction": "CH4(g) + H2O(g) → CHOH* + 2 H2(g)", "its_energy_eV": {"covered": {"rev-vdW-DF2": 1.75, "r²SCAN+rVV10": 1.8, "optB88-vdW": 1.77, "RPBE": 2.82, "range": "1.07 eV, 53% of their mean size (0.05 eV without RPBE)", "signs": "agree"}, "clean": {"rev-vdW-DF2": 0.91, "r²SCAN+rVV10": 1.03, "optB88-vdW": 0.93, "RPBE": 1.73}}, "rise_from_the_clean_face_eV": {"rev-vdW-DF2": 0.84, "r²SCAN+rVV10": 0.77, "optB88-vdW": 0.84, "RPBE": 1.09, "range": "0.32 eV, 36% of their mean size (0.07 eV without RPBE)", "signs": "agree"}, "in_rev-vdW-DF2": {"bonded": "C to 3 Mo; O to 2 Mo", "bonded_on_the_clean_face": "C to 3 Mo; O to 1 Mo", "bonds_to_the_slab_Å": {"C1–Mo(s)": [2.12, 2.17, 2.55], "O3–Mo(s)": [2.2, 2.24]}, "own_bonds_Å": {"C1–H2": 1.1, "C1–O3": 1.6, "O3–H4": 0.98}, "bader_charge_e": -0.84, "bader_charges_e": {"C1": -0.37, "H2": 0.04, "O3": -1.08, "H4": 0.57}, "work_function_eV": {"the_layer_alone": 4.39, "with_it": 4.26}, "wavenumbers_cm-1": "163 240 299 420 443 479 517 720 976 1186 2978 3428", "to_the_nearest_spectators_Å": ["O3–I(l) 3.24", "C1–I(l) 3.31", "O3–I(l) 3.33"], "structure_Å": "C1 0.00 0.00 0.88; H2 -0.34 -0.54 1.77; O3 0.49 1.40 1.48; H4 0.69 1.36 2.44; Mo(s) 1.02 -1.07 -0.70; Mo(s) -1.13 0.63 -0.81; Mo(s) 2.10 1.15 0.00; Mo(s) -0.04 3.03 0.04; I(l) 3.32 0.22 2.51; I(l) -3.22 0.74 1.14; I(l) -1.05 4.17 2.48"}, "run_times": ["a search for a fragment's layers with the learned potential PET-MAD (78 atoms): 1,413 s on 16 vCPUs (AMD EPYC).", "anneals by molecular dynamics, and relaxations with a learned potential, and not DFT (72 atoms): 88 s on one shared H100.", "relaxations with a learned potential, and not DFT, 2 runs (72 to 76 atoms): 1 to 2 s each on one shared H100.", "rev-vdW-DF2 relaxation of a slab in our DFT code, 9 runs (72 to 76 atoms): 96 to 154 s each on 16 vCPUs (AMD EPYC, Intel Xeon).", "rev-vdW-DF2 single point on a slab in our DFT code, with a search for lower electronic states, 4 runs (72 to 76 atoms): 29 to 505 s each on 16 vCPUs (AMD EPYC).", "a search for a fragment's poses with the learned potential PET-MAD (70 atoms): 116 s on 16 vCPUs (AMD EPYC).", "a search for a fragment's poses among spectators with the learned potential PET-MAD (76 atoms): 228 s on 16 vCPUs (AMD EPYC).", "r²SCAN+rVV10 single point on a slab in our DFT code, with a search for lower electronic states, 2 runs (72 to 76 atoms): 238 to 349 s each on 16 vCPUs (AMD EPYC, Intel Xeon).", "optB88-vdW single point on a slab in our DFT code, with a search for lower electronic states, 2 runs (72 to 76 atoms): 90 to 118 s each on 16 vCPUs (AMD EPYC, Intel Xeon).", "RPBE single point on a slab in our DFT code, with a search for lower electronic states, 2 runs (72 to 76 atoms): 70 to 100 s each on 16 vCPUs (AMD EPYC, Intel Xeon).", "rev-vdW-DF2 force constants of an adsorbate by finite differences in our DFT code (76 atoms): 501 s on 16 vCPUs (AMD EPYC)."]}